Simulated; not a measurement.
{"formula": "AgCuAl2Se4", "space_group": "I-42m", "property": "large polarons", "method": {"name": "r²SCAN, by Fröhlich's model and Feynman's solution of it, from the band masses, the Born charges and the vibrations at Γ", "program": "dft", "known_error": "In our tests on six simple semiconductors and halides, the electrons' coupling lay within 20% of the value that follows from measurements in five (listed by Devreese, arXiv:cond-mat/0004497) and was half of it in CuCl (whose measured phonon we took from memory), and holes, edges of d or f bands and compounds of Pb, Bi or Po weren't tested."}, "notes": ["Spin–orbit coupling is left out. Where an edge is made of the levels of Se, other than s levels, it can change that carrier's mass severalfold, and the other values change with the mass.", "Masses are in electron masses, at the polar phonons' energy from each band edge, and α is the Fröhlich coupling. The model leaves out short-range forces, which can trap a carrier whatever its α.", "The remaining notes are on the crystal's structure and ground state.", "r²SCAN puts Cu's and Ag's filled d levels too high, so such a compound's gap is typically 0.6 to 1.1 eV too narrow, and can close."], "caution": "Some of these results are doubtful; see the notes after them.", "values": {"electron_frohlich_coupling": 0.277, "electron_polaron_binding_meV": 11, "electron_polaron_mass_m_e": 0.17, "hole_frohlich_coupling": 0.629, "hole_polaron_binding_meV": 24, "hole_polaron_mass_m_e": 1.0, "mean_longitudinal_polar_phonon_meV": 39}, "structure": {"cell": {"a": 5.595, "c": 11.775}, "sites": [["Ag", "2a", 0, 0, 0], ["Cu", "2b", 0, 0, 0.5], ["Al", "4d", 0, 0.5, 0.25], ["Se", "8i", 0.2346, 0.2346, 0.368]], "relaxed_in": "r²SCAN", "starting_structure": "a calculated one from the Alexandria database"}, "ground_state": {"method": "r²SCAN", "program": "dft", "energy_above_hull_meV_per_atom": 34, "magnetic_order": "none"}, "notes_on_the_results": {"notes": ["ε∞ is 6.61 and ε₀ is 8.72, and 1/ε∞ − 1/ε₀, as a mean over directions, is 0.0366. The longitudinal polar modes that screen most lie between 20 and 50 meV.", "Electrons, at Γ: the conductivity mass is 0.16, and α uses ⟨√m⟩² = 0.16. Summed over the polar modes, α is 0.28, and with a mean phonon of 38 meV the length √(ħ/2mω) is 24.9 Å. The polaron is bound by 10.7 meV, and its mass is 0.17.", "Holes, at Γ: the conductivity mass is 0.91, and α uses ⟨√m⟩² = 0.81, over 2 bands. Summed over the polar modes, α is 0.63, and with a mean phonon of 39 meV the length √(ħ/2mω) is 11.1 Å. The polaron is bound by 24.5 meV, and its mass is 1.0. By direction and band, the masses run from about 0.18 to 4.9 or more, so one mass stands for them only roughly.", "With so narrow a calculated gap, ε∞ and a light band's mass can be far off, and the polarons' values with them."]}, "run_times": {"this_property": ["r²SCAN DFPT Γ-point phonons, permittivity and Born charges with their ground state (8 atoms, 147 k-points, 8×8×8 k-mesh for the density and further k-points of its own for the field's response): 3.2 min on 4 vCPUs (Intel Xeon 6975P-C).", "r²SCAN single point with band energies (8 atoms, 75 k-points, bands at 49 k-points): 17 s on 4 vCPUs (AMD EPYC).", "Together these used 14 vCPU-minutes."]}}